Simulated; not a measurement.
{"formula": "Er2SiO5", "space_group": "C2/c", "property": "refractive index and optical absorption", "method": {"name": "r²SCAN by independent particles, moved to HSE06's gap, without excitons, local fields, phonons or spin–orbit coupling", "program": "our DFT code"}, "notes": ["The 4f electrons of Er are held in the core, so every transition from or to them is missing, and the real crystal can absorb light below these onsets.", "The onsets share the error of HSE06's gap. In our tests on 19 crystals other than halides to which it gave over 6 eV, HSE06 missed the measured gap, mostly an edge of absorption, by 0.65 eV on average, and was usually too narrow.", "The remaining notes are on the crystal's structure and ground state.", "Er is calculated as trivalent, with its 4f electrons held in the core, so their moment and levels are left out. Its PAW file is pslibrary's, regenerated with an added f projector that was set by agreement with VASP.", "The gap in r²SCAN is usually too narrow, but the 4f levels that are left out, above all Pr's and Tb's, can really lie inside a wide gap, and make the real one narrower still."], "structure": {"cell": {"a": 14.332, "b": 6.659, "c": 10.281, "beta": 122.24}, "sites": [["Er", "8f", 0.0365, 0.244, 0.465], ["Er", "8f", 0.1405, 0.1255, 0.835], ["Si", "8f", 0.1819, 0.4083, 0.3079], ["O", "8f", 0.0182, 0.0968, 0.8983], ["O", "8f", 0.0888, 0.4982, 0.1404], ["O", "8f", 0.1188, 0.2102, 0.3206], ["O", "8f", 0.2012, 0.4318, 0.9396], ["O", "8f", 0.2025, 0.1478, 0.675]], "relaxed_in": "r²SCAN", "starting_structure": "a calculated one from the Materials Project"}, "values": {"refractive_index_at_long_wavelengths": 1.78, "electronic_permittivity": 3.15, "refractive_index_at_589_nm": 1.79, "refractive_index_at_589_nm_by_polarisation": {"along b": 1.78, "perpendicular to the bc plane": 1.79, "along c": 1.81}, "birefringence_at_long_wavelengths": 0.023, "birefringence_at_589_nm": 0.025, "abbe_number": 60, "onset_of_direct_absorption_at_1_per_μm_eV": 6.66, "onset_above_band_gap_eV": 0.21, "onset_of_direct_absorption_at_10_per_μm_eV": 7.53, "direct_absorption_at_589_nm_per_μm": 0, "efficiency_of_an_ideal_solar_cell_0.5_μm_thick_by_direct_absorption_percent": 0.0}, "measured": ["Measured: refractive index 1.825 (at 589 nm, greatest principal value).", "Measured: refractive index 1.807 (at 589 nm, least principal value)."], "ground_state": {"method": "r²SCAN", "program": "our DFT code", "energy_above_hull_meV_per_atom": 0, "magnetic_order_without_4f_moments": "none"}, "notes_on_the_results": {"notes": ["Every transition is moved up by 1.05 eV, which makes the least direct gap 6.45 eV, as in HSE06. That is also its band gap.", "The transition across r²SCAN's least direct gap, at Γ, is weak: its Kane energy 2|p|²/m is 0.92 eV, as a mean over polarisations. The first transition at that point whose mean Kane energy is 1 eV or more lies 0.49 eV higher.", "Some polarisation reaches 1 per μm at 6.49 eV, and at 6.98 eV all of them do, a spread of 0.49 eV. The first polarisation lies along c and the last nearly perpendicular to the bc plane, 85° apart.", "Up to 13 eV, the mean ε₂, smoothed, has peaks of 4.5 at 10.0 eV and 4.5 at 11.3 eV."], "on_the_method": {"known_error": "We have no test with 4f electrons held in the core, and in our tests on 54 other crystals with direct gaps over 1.2 eV, it missed the refractive index measured below the gap by 3% on average."}}, "run_times": {"this_property": ["Our DFT code, HSE06 single point with band energies (32 atoms, 16 k-points, bands at 3 k-points): 3.5 min on 16 vCPUs (AMD EPYC).", "Our DFT code, r²SCAN single point with independent-particle optics, 2 runs (32 atoms, 45 k-points): 16 s (1 k-point for the optics, 99 empty bands) and 4.8 min (131 empty bands) on 16 vCPUs (AMD EPYC).", "Together these used 2.3 vCPU-hours."]}}